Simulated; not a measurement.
{"formula": "Ca5(AsO4)3F", "space_group": "P-1", "property": "infrared spectrum", "method": {"name": "r²SCAN, from the harmonic vibrations at Γ and the Born charges", "program": "dft", "known_error": "In our tests of r²SCAN on 200 measured infrared and Raman lines of 41 crystals, half of the frequencies were within 1.6% and nine in ten within 7%, soft ones worst, but no intensity was compared with a measurement."}, "notes": ["By symmetry, the optical modes are 63Ag, seen in Raman spectra alone; and 60Au, seen in infrared spectra alone.", "Only a few kinds of bond are examined in naming a mode's motion, so it may also stretch others.", "The lines are at their harmonic, transverse frequencies. Stability away from Γ wasn't calculated. Intensities are areas, averaged over directions and for a mole of the formula as it's written. A relative one has the largest as 100, and is null where symmetry forbids the line. Only the main shares of the kinetic energy are given.", "The remaining notes are on the crystal's structure and ground state.", "The gap in r²SCAN is typically 20 to 30% too narrow, by our tests."], "caution": "Some of these results are doubtful; see the notes after them.", "values": {"infrared_active_lines": 60, "strongest_line_cm-1": 803, "its_intensity_km_per_mol": 1061, "total_intensity_km_per_mol": 10714, "highest_polar_longitudinal_frequency_cm-1": 903, "lines": [{"frequency_cm-1": 68, "symmetry": "Ag", "relative_intensity": null, "raman_active": true, "kinetic_energy": "O 54%, Ca 28%"}, {"frequency_cm-1": 69, "symmetry": "Au", "relative_intensity": 5, "raman_active": false, "kinetic_energy": "O 45%, Ca 28%, As 18%"}, {"frequency_cm-1": 71, "symmetry": "Ag", "relative_intensity": null, "raman_active": true, "kinetic_energy": "O 55%, Ca 26%"}, {"frequency_cm-1": 83, "symmetry": "Ag", "relative_intensity": null, "raman_active": true, "kinetic_energy": "O 60%, Ca 25%"}, {"frequency_cm-1": 87, "symmetry": "Au", "relative_intensity": 2, "raman_active": false, "kinetic_energy": "O 37%, Ca 31%, As 27%"}, {"frequency_cm-1": 94, "symmetry": "Au", "relative_intensity": 8, "raman_active": false, "kinetic_energy": "O 47%, As 20%, F 18%"}, {"frequency_cm-1": 97, "symmetry": "Ag", "relative_intensity": null, "raman_active": true, "kinetic_energy": "O 50%, As 27%, Ca 22%"}, {"frequency_cm-1": 101, "symmetry": "Ag", "relative_intensity": null, "raman_active": true, "kinetic_energy": "As 38%, O 37%, Ca 24%", "motion": "shifts AsO₄ groups"}, {"frequency_cm-1": 105, "symmetry": "Ag", "relative_intensity": null, "raman_active": true, "kinetic_energy": "As 38%, O 30%, Ca 21%", "motion": "shifts AsO₄ groups"}, {"frequency_cm-1": 107, "symmetry": "Ag", "relative_intensity": null, "raman_active": true, "kinetic_energy": "Ca 42%, As 30%, O 26%"}, {"frequency_cm-1": 109, "symmetry": "Ag", "relative_intensity": null, "raman_active": true, "kinetic_energy": "O 41%, As 35%, Ca 21%", "motion": "shifts AsO₄ groups"}, {"frequency_cm-1": 110, "symmetry": "Au", "relative_intensity": 7, "raman_active": false, "kinetic_energy": "O 40%, As 37%, Ca 19%", "motion": "shifts AsO₄ groups"}, {"frequency_cm-1": 117, "symmetry": "Au", "relative_intensity": 4, "raman_active": false, "kinetic_energy": "F 38%, O 27%, Ca 17%"}, {"frequency_cm-1": 124, "symmetry": "Au", "relative_intensity": 2, "raman_active": false, "kinetic_energy": "As 43%, O 33%, Ca 23%", "motion": "shifts AsO₄ groups"}, {"frequency_cm-1": 128, "symmetry": "Ag", "relative_intensity": null, "raman_active": true, "kinetic_energy": "Ca 35%, As 35%, O 26%"}, {"frequency_cm-1": 135, "symmetry": "Ag", "relative_intensity": null, "raman_active": true, "kinetic_energy": "Ca 40%, O 37%, As 22%"}, {"frequency_cm-1": 136, "symmetry": "Au", "relative_intensity": 7, "raman_active": false, "kinetic_energy": "O 43%, Ca 30%"}, {"frequency_cm-1": 137, "symmetry": "Ag", "relative_intensity": null, "raman_active": true, "kinetic_energy": "Ca 41%, As 29%, O 28%"}, {"frequency_cm-1": 142, "symmetry": "Au", "relative_intensity": 3, "raman_active": false, "kinetic_energy": "Ca 52%, O 27%"}, {"frequency_cm-1": 144, "symmetry": "Ag", "relative_intensity": null, "raman_active": true, "kinetic_energy": "As 32%, Ca 32%, O 31%"}, {"frequency_cm-1": 150, "symmetry": "Au", "relative_intensity": 8, "raman_active": false, "kinetic_energy": "O 46%, Ca 27%, As 24%"}, {"frequency_cm-1": 150, "symmetry": "Ag", "relative_intensity": null, "raman_active": true, "kinetic_energy": "Ca 48%, F 30%"}, {"frequency_cm-1": 155, "symmetry": "Ag", "relative_intensity": null, "raman_active": true, "kinetic_energy": "Ca 53%, O 31%"}, {"frequency_cm-1": 157, "symmetry": "Au", "relative_intensity": 10, "raman_active": false, "kinetic_energy": "Ca 42%, O 38%, As 18%"}, {"frequency_cm-1": 157, "symmetry": "Ag", "relative_intensity": null, "raman_active": true, "kinetic_energy": "Ca 47%, O 35%, As 17%"}, {"frequency_cm-1": 168, "symmetry": "Ag", "relative_intensity": null, "raman_active": true, "kinetic_energy": "O 37%, Ca 29%, As 26%"}, {"frequency_cm-1": 170, "symmetry": "Au", "relative_intensity": 9, "raman_active": false, "kinetic_energy": "Ca 51%, O 40%"}, {"frequency_cm-1": 172, "symmetry": "Au", "relative_intensity": 4, "raman_active": false, "kinetic_energy": "O 40%, Ca 39%, As 16%"}, {"frequency_cm-1": 173, "symmetry": "Ag", "relative_intensity": null, "raman_active": true, "kinetic_energy": "Ca 43%, O 25%, As 17%"}, {"frequency_cm-1": 175, "symmetry": "Ag", "relative_intensity": null, "raman_active": true, "kinetic_energy": "Ca 40%, O 33%, As 25%"}, {"frequency_cm-1": 177, "symmetry": "Au", "relative_intensity": 5, "raman_active": false, "kinetic_energy": "Ca 46%, O 36%, As 16%"}, {"frequency_cm-1": 179, "symmetry": "Au", "relative_intensity": 4, "raman_active": false, "kinetic_energy": "O 46%, Ca 29%, As 25%"}, {"frequency_cm-1": 185, "symmetry": "Au", "relative_intensity": 7, "raman_active": false, "kinetic_energy": "Ca 66%, O 23%"}, {"frequency_cm-1": 189, "symmetry": "Ag", "relative_intensity": null, "raman_active": true, "kinetic_energy": "Ca 46%, O 37%"}, {"frequency_cm-1": 190, "symmetry": "Au", "relative_intensity": 9, "raman_active": false, "kinetic_energy": "O 53%, Ca 35%"}, {"frequency_cm-1": 193, "symmetry": "Ag", "relative_intensity": null, "raman_active": true, "kinetic_energy": "O 57%, Ca 28%"}, {"frequency_cm-1": 195, "symmetry": "Au", "relative_intensity": 12, "raman_active": false, "kinetic_energy": "Ca 54%, O 36%"}, {"frequency_cm-1": 195, "symmetry": "Ag", "relative_intensity": null, "raman_active": true, "kinetic_energy": "Ca 45%, O 39%"}, {"frequency_cm-1": 197, "symmetry": "Au", "relative_intensity": 20, "raman_active": false, "kinetic_energy": "Ca 71%, O 20%"}, {"frequency_cm-1": 206, "symmetry": "Ag", "relative_intensity": null, "raman_active": true, "kinetic_energy": "Ca 42%, O 35%, As 18%"}, {"frequency_cm-1": 206, "symmetry": "Au", "relative_intensity": 25, "raman_active": false, "kinetic_energy": "Ca 61%, O 27%"}, {"frequency_cm-1": 208, "symmetry": "Ag", "relative_intensity": null, "raman_active": true, "kinetic_energy": "Ca 49%, O 44%"}, {"frequency_cm-1": 213, "symmetry": "Au", "relative_intensity": 42, "raman_active": false, "kinetic_energy": "Ca 56%, O 32%"}, {"frequency_cm-1": 215, "symmetry": "Ag", "relative_intensity": null, "raman_active": true, "kinetic_energy": "O 41%, Ca 41%, As 15%"}, {"frequency_cm-1": 224, "symmetry": "Ag", "relative_intensity": null, "raman_active": true, "kinetic_energy": "Ca 51%, O 43%"}, {"frequency_cm-1": 228, "symmetry": "Au", "relative_intensity": 7, "raman_active": false, "kinetic_energy": "O 49%, Ca 44%"}, {"frequency_cm-1": 229, "symmetry": "Au", "relative_intensity": 6, "raman_active": false, "kinetic_energy": "O 57%, Ca 32%"}, {"frequency_cm-1": 233, "symmetry": "Ag", "relative_intensity": null, "raman_active": true, "kinetic_energy": "Ca 65%, O 28%"}, {"frequency_cm-1": 235, "symmetry": "Au", "relative_intensity": 2, "raman_active": false, "kinetic_energy": "Ca 52%, O 38%"}, {"frequency_cm-1": 237, "symmetry": "Au", "relative_intensity": 10, "raman_active": false, "kinetic_energy": "Ca 54%, O 38%"}, {"frequency_cm-1": 239, "symmetry": "Ag", "relative_intensity": null, "raman_active": true, "kinetic_energy": "Ca 46%, O 42%"}, {"frequency_cm-1": 242, "symmetry": "Au", "relative_intensity": 4, "raman_active": false, "kinetic_energy": "Ca 52%, O 39%"}, {"frequency_cm-1": 244, "symmetry": "Au", "relative_intensity": 16, "raman_active": false, "kinetic_energy": "Ca 51%, O 39%"}, {"frequency_cm-1": 247, "symmetry": "Ag", "relative_intensity": null, "raman_active": true, "kinetic_energy": "Ca 50%, O 38%"}, {"frequency_cm-1": 252, "symmetry": "Ag", "relative_intensity": null, "raman_active": true, "kinetic_energy": "Ca 65%, O 26%"}, {"frequency_cm-1": 258, "symmetry": "Au", "relative_intensity": 19, "raman_active": false, "kinetic_energy": "O 44%, Ca 42%"}, {"frequency_cm-1": 259, "symmetry": "Ag", "relative_intensity": null, "raman_active": true, "kinetic_energy": "Ca 52%, F 27%, O 19%"}, {"frequency_cm-1": 261, "symmetry": "Au", "relative_intensity": 5, "raman_active": false, "kinetic_energy": "Ca 46%, O 39%"}, {"frequency_cm-1": 263, "symmetry": "Ag", "relative_intensity": null, "raman_active": true, "kinetic_energy": "O 38%, F 31%, Ca 26%"}, {"frequency_cm-1": 265, "symmetry": "Au", "relative_intensity": 25, "raman_active": false, "kinetic_energy": "F 54%, O 23%, Ca 18%"}, {"frequency_cm-1": 268, "symmetry": "Au", "relative_intensity": 2, "raman_active": false, "kinetic_energy": "O 50%, Ca 43%"}, {"frequency_cm-1": 272, "symmetry": "Ag", "relative_intensity": null, "raman_active": true, "kinetic_energy": "Ca 51%, O 37%"}, {"frequency_cm-1": 275, "symmetry": "Ag", "relative_intensity": null, "raman_active": true, "kinetic_energy": "O 51%, Ca 41%"}, {"frequency_cm-1": 283, "symmetry": "Ag", "relative_intensity": null, "raman_active": true, "kinetic_energy": "O 57%, Ca 31%"}, {"frequency_cm-1": 284, "symmetry": "Au", "relative_intensity": 16, "raman_active": false, "kinetic_energy": "O 59%, Ca 31%"}, {"frequency_cm-1": 298, "symmetry": "Ag", "relative_intensity": null, "raman_active": true, "kinetic_energy": "Ca 62%, O 35%"}, {"frequency_cm-1": 302, "symmetry": "Au", "relative_intensity": 4, "raman_active": false, "kinetic_energy": "Ca 74%, O 24%"}, {"frequency_cm-1": 305, "symmetry": "Au", "relative_intensity": 33, "raman_active": false, "kinetic_energy": "F 71%"}, {"frequency_cm-1": 306, "symmetry": "Ag", "relative_intensity": null, "raman_active": true, "kinetic_energy": "F 70%"}, {"frequency_cm-1": 341, "symmetry": "Au", "relative_intensity": 15, "raman_active": false, "kinetic_energy": "O 76%", "motion": "bends AsO₄ groups"}, {"frequency_cm-1": 345, "symmetry": "Ag", "relative_intensity": null, "raman_active": true, "kinetic_energy": "O 91%", "motion": "bends AsO₄ groups"}, {"frequency_cm-1": 346, "symmetry": "Au", "relative_intensity": 3, "raman_active": false, "kinetic_energy": "O 79%", "motion": "bends AsO₄ groups"}, {"frequency_cm-1": 350, "symmetry": "Ag", "relative_intensity": null, "raman_active": true, "kinetic_energy": "O 93%", "motion": "bends AsO₄ groups"}, {"frequency_cm-1": 352, "symmetry": "Ag", "relative_intensity": null, "raman_active": true, "kinetic_energy": "O 91%", "motion": "bends AsO₄ groups"}, {"frequency_cm-1": 359, "symmetry": "Au", "relative_intensity": 13, "raman_active": false, "kinetic_energy": "O 86%", "motion": "bends AsO₄ groups"}, {"frequency_cm-1": 361, "symmetry": "Ag", "relative_intensity": null, "raman_active": true, "kinetic_energy": "O 90%", "motion": "bends AsO₄ groups"}, {"frequency_cm-1": 364, "symmetry": "Ag", "relative_intensity": null, "raman_active": true, "kinetic_energy": "O 82%", "motion": "bends AsO₄ groups"}, {"frequency_cm-1": 373, "symmetry": "Ag", "relative_intensity": null, "raman_active": true, "kinetic_energy": "O 92%", "motion": "bends AsO₄ groups"}, {"frequency_cm-1": 374, "symmetry": "Au", "relative_intensity": 2, "raman_active": false, "kinetic_energy": "O 92%", "motion": "bends AsO₄ groups"}, {"frequency_cm-1": 388, "symmetry": "Au", "relative_intensity": 12, "raman_active": false, "kinetic_energy": "O 92%", "motion": "bends AsO₄ groups"}, {"frequency_cm-1": 392, "symmetry": "Au", "relative_intensity": 3, "raman_active": false, "kinetic_energy": "O 82%", "motion": "bends AsO₄ groups"}, {"frequency_cm-1": 396, "symmetry": "Au", "relative_intensity": 23, "raman_active": false, "kinetic_energy": "O 79%, As 16%", "motion": "bends AsO₄ groups"}, {"frequency_cm-1": 407, "symmetry": "Au", "relative_intensity": 18, "raman_active": false, "kinetic_energy": "O 84%", "motion": "bends AsO₄ groups"}, {"frequency_cm-1": 410, "symmetry": "Au", "relative_intensity": 21, "raman_active": false, "kinetic_energy": "O 74%, As 21%", "motion": "bends AsO₄ groups"}, {"frequency_cm-1": 411, "symmetry": "Ag", "relative_intensity": null, "raman_active": true, "kinetic_energy": "O 72%, As 22%", "motion": "bends AsO₄ groups"}, {"frequency_cm-1": 416, "symmetry": "Au", "relative_intensity": 54, "raman_active": false, "kinetic_energy": "O 75%, As 21%", "motion": "bends AsO₄ groups"}, {"frequency_cm-1": 419, "symmetry": "Ag", "relative_intensity": null, "raman_active": true, "kinetic_energy": "O 75%, As 19%", "motion": "bends AsO₄ groups"}, {"frequency_cm-1": 428, "symmetry": "Au", "relative_intensity": 39, "raman_active": false, "kinetic_energy": "O 88%", "motion": "bends AsO₄ groups"}, {"frequency_cm-1": 430, "symmetry": "Ag", "relative_intensity": null, "raman_active": true, "kinetic_energy": "O 84%", "motion": "bends AsO₄ groups"}, {"frequency_cm-1": 432, "symmetry": "Ag", "relative_intensity": null, "raman_active": true, "kinetic_energy": "O 82%, As 16%", "motion": "bends AsO₄ groups"}, {"frequency_cm-1": 437, "symmetry": "Au", "relative_intensity": 2, "raman_active": false, "kinetic_energy": "O 83%", "motion": "bends AsO₄ groups"}, {"frequency_cm-1": 448, "symmetry": "Ag", "relative_intensity": null, "raman_active": true, "kinetic_energy": "O 80%", "motion": "bends AsO₄ groups"}, {"frequency_cm-1": 449, "symmetry": "Au", "relative_intensity": 11, "raman_active": false, "kinetic_energy": "O 81%", "motion": "bends AsO₄ groups"}, {"frequency_cm-1": 452, "symmetry": "Au", "relative_intensity": 21, "raman_active": false, "kinetic_energy": "O 82%", "motion": "bends AsO₄ groups"}, {"frequency_cm-1": 455, "symmetry": "Ag", "relative_intensity": null, "raman_active": true, "kinetic_energy": "O 73%, As 19%", "motion": "bends AsO₄ groups"}, {"frequency_cm-1": 465, "symmetry": "Au", "relative_intensity": 2, "raman_active": false, "kinetic_energy": "O 84%", "motion": "bends AsO₄ groups"}, {"frequency_cm-1": 467, "symmetry": "Ag", "relative_intensity": null, "raman_active": true, "kinetic_energy": "O 81%", "motion": "bends AsO₄ groups"}, {"frequency_cm-1": 469, "symmetry": "Ag", "relative_intensity": null, "raman_active": true, "kinetic_energy": "O 84%", "motion": "bends AsO₄ groups"}, {"frequency_cm-1": 479, "symmetry": "Ag", "relative_intensity": null, "raman_active": true, "kinetic_energy": "O 80%", "motion": "bends AsO₄ groups"}, {"frequency_cm-1": 802, "symmetry": "Ag", "relative_intensity": null, "raman_active": true, "kinetic_energy": "O 82%, As 18%", "motion": "stretches As–O antisymmetrically"}, {"frequency_cm-1": 803, "symmetry": "Au", "relative_intensity": 100, "raman_active": false, "kinetic_energy": "O 82%, As 18%", "motion": "stretches As–O antisymmetrically"}, {"frequency_cm-1": 805, "symmetry": "Ag", "relative_intensity": null, "raman_active": true, "kinetic_energy": "O 85%", "motion": "stretches As–O"}, {"frequency_cm-1": 806, "symmetry": "Au", "relative_intensity": 16, "raman_active": false, "kinetic_energy": "O 86%", "motion": "stretches As–O"}, {"frequency_cm-1": 809, "symmetry": "Ag", "relative_intensity": null, "raman_active": true, "kinetic_energy": "O 82%, As 18%", "motion": "stretches As–O antisymmetrically"}, {"frequency_cm-1": 816, "symmetry": "Au", "relative_intensity": 64, "raman_active": false, "kinetic_energy": "O 85%", "motion": "stretches As–O antisymmetrically"}, {"frequency_cm-1": 822, "symmetry": "Au", "relative_intensity": 87, "raman_active": false, "kinetic_energy": "O 81%, As 19%", "motion": "stretches As–O antisymmetrically"}, {"frequency_cm-1": 823, "symmetry": "Ag", "relative_intensity": null, "raman_active": true, "kinetic_energy": "O 89%", "motion": "stretches As–O"}, {"frequency_cm-1": 825, "symmetry": "Ag", "relative_intensity": null, "raman_active": true, "kinetic_energy": "O 85%", "motion": "stretches As–O antisymmetrically"}, {"frequency_cm-1": 828, "symmetry": "Au", "relative_intensity": 57, "raman_active": false, "kinetic_energy": "O 88%", "motion": "stretches As–O"}, {"frequency_cm-1": 829, "symmetry": "Ag", "relative_intensity": null, "raman_active": true, "kinetic_energy": "O 86%", "motion": "stretches As–O"}, {"frequency_cm-1": 830, "symmetry": "Au", "relative_intensity": 13, "raman_active": false, "kinetic_energy": "O 89%", "motion": "stretches As–O"}, {"frequency_cm-1": 835, "symmetry": "Au", "relative_intensity": 25, "raman_active": false, "kinetic_energy": "O 87%", "motion": "stretches As–O"}, {"frequency_cm-1": 836, "symmetry": "Ag", "relative_intensity": null, "raman_active": true, "kinetic_energy": "O 84%, As 16%", "motion": "stretches As–O antisymmetrically"}, {"frequency_cm-1": 838, "symmetry": "Au", "relative_intensity": 40, "raman_active": false, "kinetic_energy": "O 91%", "motion": "stretches As–O"}, {"frequency_cm-1": 841, "symmetry": "Ag", "relative_intensity": null, "raman_active": true, "kinetic_energy": "O 81%, As 19%", "motion": "stretches As–O antisymmetrically"}, {"frequency_cm-1": 846, "symmetry": "Ag", "relative_intensity": null, "raman_active": true, "kinetic_energy": "O 87%", "motion": "stretches As–O"}, {"frequency_cm-1": 849, "symmetry": "Ag", "relative_intensity": null, "raman_active": true, "kinetic_energy": "O 89%", "motion": "stretches As–O"}, {"frequency_cm-1": 849, "symmetry": "Au", "relative_intensity": 10, "raman_active": false, "kinetic_energy": "O 90%", "motion": "stretches As–O"}, {"frequency_cm-1": 856, "symmetry": "Au", "relative_intensity": 4, "raman_active": false, "kinetic_energy": "O 81%, As 18%", "motion": "stretches As–O antisymmetrically"}, {"frequency_cm-1": 857, "symmetry": "Ag", "relative_intensity": null, "raman_active": true, "kinetic_energy": "O 88%", "motion": "stretches As–O"}, {"frequency_cm-1": 861, "symmetry": "Au", "relative_intensity": 12, "raman_active": false, "kinetic_energy": "O 80%, As 20%", "motion": "stretches As–O antisymmetrically"}, {"frequency_cm-1": 867, "symmetry": "Ag", "relative_intensity": null, "raman_active": true, "kinetic_energy": "O 83%, As 17%", "motion": "stretches As–O antisymmetrically"}, {"frequency_cm-1": 900, "symmetry": "Au", "relative_intensity": 0, "raman_active": false, "kinetic_energy": "O 80%, As 20%", "motion": "stretches As–O antisymmetrically"}]}, "structure": {"cell": {"a": 6.98, "b": 9.558, "c": 9.653, "alpha": 60.55, "beta": 88.09, "gamma": 89}, "sites": [["Ca", "2i", 0.0022, 0.311, 0.3455], ["Ca", "2i", 0.2328, 0.749, 0.2477], ["Ca", "2i", 0.2442, 0.0077, 0.7556], ["Ca", "2i", 0.2665, 0.228, 1.006], ["Ca", "2i", 0.4958, 0.3563, 0.3006], ["As", "2i", 0.2258, 0.6283, 0.9735], ["As", "2i", 0.2631, 0.3891, 0.6303], ["As", "2i", 0.2632, 0.9737, 0.3959], ["O", "2i", 0.0509, 0.7679, 0.8981], ["O", "2i", 0.0515, 0.903, 0.3746], ["O", "2i", 0.0981, 0.2774, 0.7727], ["O", "2i", 0.2188, 0.5186, 0.879], ["O", "2i", 0.2161, 0.5191, 0.1737], ["O", "2i", 0.2116, 0.5877, 0.5324], ["O", "2i", 0.2575, 0.1745, 0.3125], ["O", "2i", 0.2789, 0.3125, 0.5065], ["O", "2i", 0.2956, 0.8757, 0.595], ["O", "2i", 0.4271, 0.9248, 0.2954], ["O", "2i", 0.4364, 0.7278, 0.9141], ["O", "2i", 0.4625, 0.3695, 0.7343], ["F", "2i", 0.2556, 0.9821, 0.0063]], "relaxed_in": "r²SCAN", "starting_structure": "a measured one from the Crystallography Open Database"}, "ground_state": {"method": "r²SCAN", "program": "dft", "energy_above_hull_meV_per_atom": 0, "magnetic_order": "none"}, "notes_on_the_results": {"notes": ["The second strongest line, at 822 cm⁻¹, is 87% as strong as the strongest, so a small error could make them change places.", "The Born charges, as means over directions and each element's atoms, are 2.47 for Ca, 3.24 for As, −1.73 for O and −1.31 for F. A line's dipole needn't follow from the mean Born charges, since their principal values run from −2.56 to −1.21 for O and from −1.64 to −0.77 for F."]}, "run_times": {"this_property": ["r²SCAN DFPT Γ-point phonons, permittivity and Born charges with their ground state (42 atoms, 24 k-points, further k-points of its own for the field's response): 4.4 min on 16 vCPUs (AMD EPYC)."]}}